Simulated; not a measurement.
{"formula": "Au2SiS3", "space_group": "Cmc2_1", "property": "refractive index and optical absorption", "method": {"name": "r²SCAN+rVV10 by independent particles, moved to HSE06's gap, without excitons, local fields, phonons or spin–orbit coupling", "program": "dft", "known_error": "In our tests on 54 crystals with direct gaps over 1.2 eV, it missed the refractive index measured below the gap by 3% on average, while Abbe numbers were about a quarter too high, and absorption near the edge was often only half the measured."}, "notes": ["Local fields would lower the index and the absorption most for light polarised perpendicular to its layers. In our tests on four layered semiconductors, that index less the one within the layers was 0.2 to 0.6 too high, so a large birefringence may be half the real one, and a small one many times too small or of the wrong sign. If p, d or f levels of Au form a band edge, spin–orbit coupling mixes them, which can brighten a weak or forbidden transition, though not one that parity forbids, and can shrink the spread between polarisations.", "The onsets share the error of HSE06's gap. In our tests on 150 semiconductors to which it gave 1 to 4 eV, HSE06 missed the measured gap by 0.3 eV on average, and was up to about 1 eV too narrow in ionic ones.", "Coordinates of k are in the reciprocal axes of the conventional cell.", "The remaining notes are on the crystal's structure and ground state.", "The gap in r²SCAN+rVV10 is typically 20 to 30% too narrow, by our tests.", "With spin–orbit coupling a gap in r²SCAN+rVV10 is usually too narrow, so it needn't be nearer the real one than the gap without."], "caution": "Some of these results are doubtful; see the notes after them.", "structure": {"cell": {"a": 11.635, "b": 7.799, "c": 5.9}, "sites": [["Au", "8b", 0.1338, 0.0064, 0], ["Si", "4a", 0, 0.3621, 0.3359], ["S", "4a", 0, 0.3838, 0.7034], ["S", "8b", 0.1561, 0.2297, 0.2591]], "relaxed_in": "r²SCAN+rVV10", "starting_structure": "a calculated one from the Alexandria database"}, "values": {"refractive_index_at_long_wavelengths": 2.59, "electronic_permittivity": 6.7, "refractive_index_at_589_nm": 2.8, "refractive_index_at_589_nm_by_polarisation": {"along a": 2.66, "along b": 2.81, "along c": 2.93}, "birefringence_at_long_wavelengths": 0.257, "birefringence_at_589_nm": 0.269, "abbe_number": null, "onset_of_direct_absorption_at_1_per_μm_eV": 2.38, "onset_above_band_gap_eV": 0.51, "onset_of_direct_absorption_at_10_per_μm_eV": 3.19, "direct_absorption_at_589_nm_per_μm": 0, "efficiency_of_an_ideal_solar_cell_0.5_μm_thick_by_direct_absorption_percent": 10.6}, "ground_state": {"method": "r²SCAN+rVV10", "program": "dft", "energy_above_hull_meV_per_atom": 67, "magnetic_order": "none"}, "notes_on_the_results": {"notes": ["Every transition is moved up by 0.53 eV, which makes the least direct gap 2.32 eV, as in HSE06. The band gap in HSE06 is 1.88 eV, and without phonons nothing is absorbed between the two.", "The transition across r²SCAN+rVV10's least direct gap, at a point near k = (1, 0.25, 0), is weak: its Kane energy 2|p|²/m is 0.63 eV, as a mean over polarisations (0.00 along a, 0.07 along b and 1.8 along c). The first transition at that point whose mean Kane energy is 1 eV or more lies 0.41 eV higher.", "Some polarisation reaches 1 per μm at 2.34 eV, and at 2.92 eV all of them do, a spread of 0.58 eV. By axis, it is first reached at 2.40 eV along a, 2.92 eV along b and 2.34 eV along c.", "Up to 9 eV, the mean ε₂, smoothed, has a peak of 11 at 5.2 eV.", "The mean index rises by 0.2218 from 656 to 486 nm, for an Abbe number of 8.1, which doesn't count, since the crystal absorbs at or near those wavelengths.", "Sunlight (AM1.5G) offers 17.5 mA/cm² above the band gap of 1.88 eV, of which a film 500 nm thick on a mirror, with no reflection at its front, absorbs 7.4 by direct transitions. With only the radiative loss of a perfect absorber with that gap, a film's efficiency would be 10.6%. With so indirect a gap a real film also absorbs with a phonon's help, as silicon does, and could be far more efficient.", "Spin–orbit coupling, which is left out, narrows the least direct gap by 0.13 eV, and may move the onsets by as much.", "The remaining notes are on the crystal's structure and ground state.", "Another structure of this formula, one built by analogy with a form of Ag₂SiS₃, in space group Pnnm, lies 7 meV per atom below the crystal."]}, "run_times": {"this_property": ["HSE06 single point with band energies (12 atoms, 75 k-points, bands at 3 k-points): 40 s on 16 vCPUs (AMD EPYC).", "r²SCAN+rVV10 single point with independent-particle optics, 2 runs (12 atoms, 72 k-points): 33 s (1 k-point for the optics, 21 empty bands) and 4.8 min (51 empty bands) on 4 vCPUs (AMD EPYC).", "Together these used 32 vCPU-minutes."]}}